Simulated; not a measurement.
{"formula": "BaCaGeS4", "space_group": "P2_1/m", "property": "surface energy and band edges", "of": {"face": "(0 1 0)", "termination": "half a plane of S, with BaCaGeS2 at 1.71 Å and 2 S at 3.38 Å beneath it as cut"}, "method": {"name": "r²SCAN+rVV10 on a slab, with HSE06 for the band edges that are marked so", "program": "dft", "known_error": "In our tests on ten faces, ionisation energies were on average 0.4 eV off in HSE06 and 0.8 in r²SCAN, and up to 1.1 and 1.7 too low (MgO), and seven faces' affinities 0.3 and 0.4 eV off on average, and up to 0.9 and 1.2; the surface energy is untested."}, "notes": ["The cut leaves half of one plane on each side, and a face that ends in a whole plane can have very different values.", "The cut breaks 7.6 Ba–S (3.22 to 3.49 Å) and 3.8 Ca–S (2.92 Å) bonds per nm², besides 3.8 Ca–S (3.57 Å) contacts, for the two new faces together.", "The slab is bare and stoichiometric. A learned potential (PET-OMat) chose its cut and starting positions, from which r²SCAN+rVV10 relaxed it, with its middle held. A reconstruction may have been missed.", "The remaining notes are on the crystal's structure and ground state.", "The gap in r²SCAN+rVV10 is typically 20 to 30% too narrow, by our tests."], "caution": "Some of these results are doubtful; see the notes after them.", "values": {"surface_energy_J_per_m2": 0.44, "ionisation_energy_eV": 6.1, "electron_affinity_eV": 3.3, "ionisation_energy_hse06_eV": 6.46, "electron_affinity_hse06_eV": 3.02, "gap_at_face_eV": 2.81, "tensile_surface_stress_averaged_over_directions_N_per_m": 0.1, "outer_atoms_move_out_from_slab_middle_A": {"S": -0.17}}, "structure": {"cell": {"a": 6.6, "b": 6.697, "c": 8.36, "beta": 107.79}, "sites": [["Ba", "2e", 0.2382, 0.25, 0.4342], ["Ca", "2e", 0.27, 0.25, 0.9452], ["Ge", "2e", 0.7217, 0.25, 0.8179], ["S", "2e", 0.9109, 0.25, 0.64], ["S", "2e", 0.9233, 0.25, 0.0789], ["S", "4f", 0.5004, 0.0051, 0.2319]], "relaxed_in": "r²SCAN+rVV10", "starting_structure": "a calculated one, made by putting other elements into a structure from the Materials Project or the Crystallography Open Database and relaxing it with the learned potential PET-OMat", "slab": {"atoms": 42, "thickness_A": 20.1, "surface_cell": {"a": 6.6, "b": 8.36, "gamma": 72.2}}}, "ground_state": {"method": "r²SCAN+rVV10", "program": "dft", "energy_above_hull_meV_per_atom": 11, "magnetic_order": "none"}, "notes_on_the_results": {"notes": ["Relaxed in a learned potential, the crystal itself gains a little by distorting, which may have lowered this surface energy by up to 0.03 J/m²."]}, "run_times": {"this_property": ["The learned potential PET-OMat, first guess at the structure, which DFT may not use (14 atoms): 8 s on 4 vCPUs (Intel Xeon).", "The learned potential PET-OMat, screening and relaxations of candidate slabs, 3 runs (at most 128 atoms): from 61 s (1 face) to 7.8 min (13 faces) on 16 vCPUs, summing to 9.9 min.", "r²SCAN+rVV10 relaxation in a fixed cell, 6 runs (cell with vacuum): from 13 s (28 atoms, 9 k-points, 4 steps) to 29 s (42 atoms, 6 k-points, 6 steps) on 16 vCPUs (AMD EPYC), summing to 2.0 min.", "r²SCAN+rVV10 single point, 7 runs (cell with vacuum): from 8 s (28 atoms, 9 k-points) to 30 s (42 atoms, 12 k-points) on 16 vCPUs, summing to 1.8 min.", "r²SCAN+rVV10 single point, 5 runs: from 11 s (14 atoms, 45 k-points) to 22 s (28 atoms, 4 k-points, cell with vacuum) on 4 vCPUs (AMD EPYC), summing to 78 s.", "r²SCAN+rVV10 single point with band energies, 3 runs (42 atoms, cell with vacuum): from 25 s (12 k-points, bands at 16 k-points) to 38 s (12 k-points, bands at 20 k-points) on 16 vCPUs (AMD EPYC), summing to 94 s.", "r²SCAN+rVV10 single point with band energies (14 atoms, 24 k-points, bands at 1 k-point): 9 s on 4 vCPUs (Intel Xeon).", "HSE06 single point with band energies (14 atoms, 24 k-points, bands at 3 k-points): 16 s on 16 vCPUs (AMD EPYC).", "HSE06 single point, 3 runs (28 atoms, 4 k-points, cell with vacuum): 22 to 45 s each on 16 vCPUs, summing to 96 s.", "Together these used 4.7 vCPU-hours.", "These runs were for 3 cuts of its faces together."]}}